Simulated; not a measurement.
{"series": "Ions by the loss of CO from Mn(CO)3X, in the gas", "what_changes": "the ligand X", "about": "These values are gathered from the members' own records, and the series may have further members that aren't given here. A pair of members is compared in the methods that have both. The methods disagree on it if two put it in opposite orders, each by more than any stated margin, and it's otherwise too close to tell if one is within that margin. Signs are counted likewise. A percentage is null where the mean size is within the margin. Agreement between methods doesn't show that they're right.", "quantities": [{"quantity": "the threshold at 0 K of dissociative ionisation, in eV", "methods_and_checks": ["A threshold is the least energy that an electron has to bring for the parts at rest, with no barrier or resonance calculated, and a negative one means that the step gives out energy. Single points in PySCF, in a triple-zeta basis with diffuse functions (quadruple zeta for CCSD(T)), on ωB97X-D3(BJ) structures, with a shared spin–orbit shift and, unless the value is vertical, zero-point energy. A member may never have been made. Each ion has the lowest form that any start reached. Other isomers weren't searched for, and may lie lower. The check that follows covers only the members that are marked as within it. On 16 measured thresholds of dissociative ionisation (of halomethanes, three hydrides and three carbonyls), ωB97M-V is off by a mean of 0.25 eV (2.1%), which passes the limit of 3% that was set beforehand, as do its trends."], "members": [{"member": "e⁻ + Mn(MeCp)(CO)3 → Mn(MeCp)(CO)2⁺ + CO + 2 e⁻ (X = MeCp, methylcyclopentadienyl)", "note": "It's within the check. ωB97M-V lies 0.39 eV outside the other functionals' range for this value, so the main value is unsure. In smaller compounds of transition metals where it did so, CCSD(T) usually lay towards the others. The double hybrid lies 0.74 eV outside the other functionals' range for this value. Either side may be wrong, as where one determinant describes a species badly.", "ωB97M-V": 8.28, "PBE0-D3(BJ)": 8.66, "r²SCAN-D4": 9.46, "B2GP-PLYP-D3(BJ)": 10.2}, {"member": "e⁻ + MnH(CO)3 → MnH(CO)2⁺ + CO + 2 e⁻ (X = H)", "note": "The methods disagree on the spin of MnH(CO)3: the singlet is lower in B2GP-PLYP-D3(BJ), by up to 0.39 eV. The relaxed MnH(CO)3 is taken as the triplet in every method. CCSD(T) is unsure, since its triples move it by 1.23 eV for this value. Its own record has more doubts.", "ωB97M-V": 7.37, "PBE0-D3(BJ)": 7.97, "r²SCAN-D4": 8.86, "B2GP-PLYP-D3(BJ)": 7.69, "CCSD(T)": 7.5}, {"member": "e⁻ + MnMe(CO)3 → MnMe(CO)2⁺ + CO + 2 e⁻ (X = Me)", "note": "The methods disagree on the spin of MnMe(CO)3: the triplet is lower in PBE0-D3(BJ), by up to 0.04 eV. The relaxed MnMe(CO)3 is taken as the singlet in every method. ωB97M-V is 0.54 eV from CCSD(T) for this value, so the main value is unsure. Its own record has more doubts.", "ωB97M-V": 6.96, "PBE0-D3(BJ)": 7.4, "r²SCAN-D4": 8.64, "B2GP-PLYP-D3(BJ)": 8.06, "CCSD(T)": 7.5}, {"member": "e⁻ + MnCl(CO)3 → MnCl(CO)2⁺ + CO + 2 e⁻ (X = Cl)", "note": "ωB97M-V is 0.52 eV from CCSD(T) for this value, so the main value is unsure. CCSD(T) is unsure, since its triples move it by 1.62 eV for this value.", "ωB97M-V": 7.51, "PBE0-D3(BJ)": 7.95, "r²SCAN-D4": 9.17, "B2GP-PLYP-D3(BJ)": 8.47, "CCSD(T)": 8.03}, {"member": "e⁻ + MnBr(CO)3 → MnBr(CO)2⁺ + CO + 2 e⁻ (X = Br)", "note": "ωB97M-V is 0.53 eV from CCSD(T) for this value, so the main value is unsure. CCSD(T) is unsure, since its triples move it by 1.62 eV for this value.", "ωB97M-V": 7.48, "PBE0-D3(BJ)": 7.91, "r²SCAN-D4": 9.13, "B2GP-PLYP-D3(BJ)": 8.44, "CCSD(T)": 8.01}, {"member": "e⁻ + MnI(CO)3 → MnI(CO)2⁺ + CO + 2 e⁻ (X = I)", "note": "ωB97M-V is 0.55 eV from CCSD(T) for this value, so the main value is unsure. CCSD(T) is unsure, since its triples move it by 1.61 eV for this value. Its own record has more doubts.", "ωB97M-V": 7.43, "PBE0-D3(BJ)": 7.86, "r²SCAN-D4": 9.07, "B2GP-PLYP-D3(BJ)": 8.4, "CCSD(T)": 7.98}, {"member": "e⁻ + Mn(NH2)(CO)3 → Mn(NH2)(CO)2⁺ + CO + 2 e⁻ (X = NH2, amido)", "note": "ωB97M-V is 0.63 eV from CCSD(T) for this value, so the main value is unsure. CCSD(T) is unsure, since its triples move it by 1.74 eV for this value.", "ωB97M-V": 7.22, "PBE0-D3(BJ)": 7.7, "r²SCAN-D4": 8.9, "B2GP-PLYP-D3(BJ)": 8.44, "CCSD(T)": 7.85}, {"member": "e⁻ + Mn(OH)(CO)3 → Mn(OH)(CO)2⁺ + CO + 2 e⁻ (X = OH, hydroxo)", "note": "ωB97M-V is 0.65 eV from CCSD(T) for this value, so the main value is unsure. CCSD(T) is unsure, since its triples move it by 1.75 eV for this value.", "ωB97M-V": 7.4, "PBE0-D3(BJ)": 7.9, "r²SCAN-D4": 9.16, "B2GP-PLYP-D3(BJ)": 8.59, "CCSD(T)": 8.04}], "agreement": {"margin": 0.05, "all methods": {"on_each_member's_sign": {"agree": 8, "disagree": 0}, "on_each_pair's_order": {"agree": 13, "disagree": 7, "too_close_to_tell": 8}}, "PBE0-D3(BJ) against ωB97M-V": {"on_each_member's_sign": {"agree": 8, "disagree": 0}, "on_each_pair's_order": {"agree": 19, "disagree": 2, "too_close_to_tell": 7}, "mean_difference": 0.463, "mean_absolute_difference_as_percent_of_the_mean_size": 6.2, "mean_absolute_difference_in_changes_between_members_as_percent_of_their_mean_size": 18.5}, "r²SCAN-D4 against ωB97M-V": {"on_each_member's_sign": {"agree": 8, "disagree": 0}, "on_each_pair's_order": {"agree": 21, "disagree": 0, "too_close_to_tell": 7}, "mean_difference": 1.59, "mean_absolute_difference_as_percent_of_the_mean_size": 21.4, "mean_absolute_difference_in_changes_between_members_as_percent_of_their_mean_size": 46.5}, "B2GP-PLYP-D3(BJ) against ωB97M-V": {"on_each_member's_sign": {"agree": 8, "disagree": 0}, "on_each_pair's_order": {"agree": 17, "disagree": 4, "too_close_to_tell": 7}, "mean_difference": 1.08, "mean_absolute_difference_as_percent_of_the_mean_size": 14.5, "mean_absolute_difference_in_changes_between_members_as_percent_of_their_mean_size": 120.5}, "CCSD(T) against ωB97M-V": {"on_each_member's_sign": {"agree": 7, "disagree": 0}, "on_each_pair's_order": {"agree": 12, "disagree": 1, "too_close_to_tell": 8}, "mean_difference": 0.506, "mean_absolute_difference_as_percent_of_the_mean_size": 6.9, "mean_absolute_difference_in_changes_between_members_as_percent_of_their_mean_size": 79.4}}}, {"quantity": "the threshold at 0 K of dissociative attachment, with the electron on what remains, in eV", "methods_and_checks": ["A threshold is the least energy that an electron has to bring for the parts at rest, with no barrier or resonance calculated, and a negative one means that the step gives out energy. Single points in PySCF, in a triple-zeta basis with diffuse functions (quadruple zeta for CCSD(T)), on ωB97X-D3(BJ) structures, with a shared spin–orbit shift and, unless the value is vertical, zero-point energy. A member may never have been made. Each ion has the lowest form that any start reached. Other isomers weren't searched for, and may lie lower. Thresholds of attachment aren't checked against measurements."], "members": [{"member": "e⁻ + Mn(MeCp)(CO)3 → Mn(MeCp)(CO)2⁻ + CO (X = MeCp, methylcyclopentadienyl)", "note": "The double hybrid lies 1.54 eV outside the other functionals' range for this value. Either side may be wrong, as where one determinant describes a species badly. In the reference determinant of B2GP-PLYP-D3(BJ), Mn(MeCp)(CO)2⁻ is a mixture of spins (⟨S²⟩ is 1.91, against 0.75 for a pure doublet), which makes B2GP-PLYP-D3(BJ) less sure.", "ωB97M-V": 0.66, "PBE0-D3(BJ)": 0.76, "r²SCAN-D4": 0.88, "B2GP-PLYP-D3(BJ)": 2.42}, {"member": "e⁻ + MnH(CO)3 → MnH(CO)2⁻ + CO (X = H)", "note": "The methods disagree on the spin of MnH(CO)3: the singlet is lower in B2GP-PLYP-D3(BJ), by up to 0.39 eV. The relaxed MnH(CO)3 is taken as the triplet in every method. In the reference determinant of CCSD(T), MnH(CO)3 is a mixture of spins (⟨S²⟩ is 2.23, against 2.00 for a pure triplet), which makes CCSD(T) and B2GP-PLYP-D3(BJ) less sure. Its own record has more doubts.", "ωB97M-V": -0.49, "PBE0-D3(BJ)": -0.36, "r²SCAN-D4": -0.12, "B2GP-PLYP-D3(BJ)": 0.14, "CCSD(T)": -0.34}, {"member": "e⁻ + MnMe(CO)3 → MnMe(CO)2⁻ + CO (X = Me)", "note": "The methods disagree on the spin of MnMe(CO)3: the triplet is lower in PBE0-D3(BJ), by up to 0.04 eV. The relaxed MnMe(CO)3 is taken as the singlet in every method. ωB97M-V is 0.54 eV from CCSD(T) for this value, so the main value is unsure. Its own record has more doubts.", "ωB97M-V": -0.62, "PBE0-D3(BJ)": -0.6, "r²SCAN-D4": 0.05, "B2GP-PLYP-D3(BJ)": 0.76, "CCSD(T)": -0.09}, {"member": "e⁻ + MnCl(CO)3 → MnCl(CO)2⁻ + CO (X = Cl)", "note": "The methods disagree on the spin of MnCl(CO)2⁻: the doublet is lower in r²SCAN-D4 and B2GP-PLYP-D3(BJ), by up to 0.12 eV. The relaxed MnCl(CO)2⁻ is taken as the quartet in every method. ωB97M-V is 0.52 eV from CCSD(T) for this value, so the main value is unsure. Its own record has more doubts.", "ωB97M-V": -0.99, "PBE0-D3(BJ)": -1.0, "r²SCAN-D4": -0.38, "B2GP-PLYP-D3(BJ)": 0.25, "CCSD(T)": -0.47}, {"member": "e⁻ + MnBr(CO)3 → MnBr(CO)2⁻ + CO (X = Br)", "note": "The methods disagree on the spin of MnBr(CO)2⁻: the doublet is lower in r²SCAN-D4, by up to 0.06 eV. The relaxed MnBr(CO)2⁻ is taken as the quartet in every method. ωB97M-V is 0.52 eV from CCSD(T) for this value, so the main value is unsure. Its own record has more doubts.", "ωB97M-V": -1.06, "PBE0-D3(BJ)": -1.06, "r²SCAN-D4": -0.44, "B2GP-PLYP-D3(BJ)": 0.18, "CCSD(T)": -0.54}, {"member": "e⁻ + MnI(CO)3 → MnI(CO)2⁻ + CO (X = I)", "note": "ωB97M-V is 0.55 eV from CCSD(T) for this value, so the main value is unsure. CCSD(T) is unsure, since its triples move it by 0.89 eV for this value. Its own record has more doubts.", "ωB97M-V": -1.18, "PBE0-D3(BJ)": -1.15, "r²SCAN-D4": -0.55, "B2GP-PLYP-D3(BJ)": 0.09, "CCSD(T)": -0.63}, {"member": "e⁻ + Mn(NH2)(CO)3 → Mn(NH2)(CO)2⁻ + CO (X = NH2, amido)", "note": "The methods disagree on the spin of Mn(NH2)(CO)2⁻: the doublet is lower in r²SCAN-D4 and B2GP-PLYP-D3(BJ), by up to 0.23 eV. The relaxed Mn(NH2)(CO)2⁻ is taken as the quartet in every method. ωB97M-V is 0.59 eV from CCSD(T) for this value, so the main value is unsure. Its own record has more doubts.", "ωB97M-V": -0.29, "PBE0-D3(BJ)": -0.23, "r²SCAN-D4": 0.41, "B2GP-PLYP-D3(BJ)": 1.17, "CCSD(T)": 0.3}, {"member": "e⁻ + Mn(OH)(CO)3 → Mn(OH)(CO)2⁻ + CO (X = OH, hydroxo)", "note": "The methods disagree on the spin of Mn(OH)(CO)2⁻: the doublet is lower in r²SCAN-D4 and B2GP-PLYP-D3(BJ), by up to 0.32 eV. The relaxed Mn(OH)(CO)2⁻ is taken as the quartet in every method. ωB97M-V is 0.63 eV from CCSD(T) for this value, so the main value is unsure. Its own record has more doubts.", "ωB97M-V": -0.31, "PBE0-D3(BJ)": -0.27, "r²SCAN-D4": 0.42, "B2GP-PLYP-D3(BJ)": 1.13, "CCSD(T)": 0.32}], "agreement": {"margin": 0.05, "all methods": {"on_each_member's_sign": {"agree": 1, "disagree": 7}, "on_each_pair's_order": {"agree": 23, "disagree": 2, "too_close_to_tell": 3}}, "PBE0-D3(BJ) against ωB97M-V": {"on_each_member's_sign": {"agree": 8, "disagree": 0}, "on_each_pair's_order": {"agree": 27, "disagree": 0, "too_close_to_tell": 1}, "mean_difference": 0.0462, "mean_absolute_difference_as_percent_of_the_mean_size": 7.0, "mean_absolute_difference_in_changes_between_members_as_percent_of_their_mean_size": 8.5}, "r²SCAN-D4 against ωB97M-V": {"on_each_member's_sign": {"agree": 5, "disagree": 2, "too_close_to_tell": 1}, "on_each_pair's_order": {"agree": 26, "disagree": 1, "too_close_to_tell": 1}, "mean_difference": 0.569, "mean_absolute_difference_as_percent_of_the_mean_size": 81.2, "mean_absolute_difference_in_changes_between_members_as_percent_of_their_mean_size": 28.6}, "B2GP-PLYP-D3(BJ) against ωB97M-V": {"on_each_member's_sign": {"agree": 1, "disagree": 7}, "on_each_pair's_order": {"agree": 23, "disagree": 2, "too_close_to_tell": 3}, "mean_difference": 1.3, "mean_absolute_difference_as_percent_of_the_mean_size": 186.1, "mean_absolute_difference_in_changes_between_members_as_percent_of_their_mean_size": 51.4}, "CCSD(T) against ωB97M-V": {"on_each_member's_sign": {"agree": 5, "disagree": 2}, "on_each_pair's_order": {"agree": 19, "disagree": 1, "too_close_to_tell": 1}, "mean_difference": 0.499, "mean_absolute_difference_as_percent_of_the_mean_size": 70.6, "mean_absolute_difference_in_changes_between_members_as_percent_of_their_mean_size": 34.5}}}]}